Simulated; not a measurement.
{"formula": "Zn2Ga5", "space_group": "C2/c", "property": "electric field gradients and quadrupole couplings", "method": {"name": "r²SCAN", "program": "dft", "known_error": "In our tests on 74 crystals, 83 quadrupole couplings of various elements lay typically 10% from the measured ones, and within 25% four times in five, though small ones can be far off."}, "notes": ["The gradients are for atoms at rest. Vzz is the tensor's principal value of largest size. A coupling is the size of eQVzz/h, for the isotope's tabulated quadrupole moment Q (Stone, IAEA, INDC(NDS)-0833, 2021). A site's number counts its element's sites in the structure's order."], "caution": "Some of these results are doubtful; see the notes after them.", "values": {"sites": {"Zn": {"Vzz_1e21_V_per_m2": -2.7, "asymmetry": 0.84, "isotope": "67Zn", "quadrupole_coupling_size_MHz": 7.97, "highest_NQR_line_MHz": 2.17}, "Ga1": {"Vzz_1e21_V_per_m2": -4.79, "asymmetry": 0.53, "Vzz_axis": "at 38° to its shortest bond (to Zn)", "isotope": "69Ga", "quadrupole_coupling_size_MHz": 19.8, "highest_NQR_line_MHz": 10.4}, "Ga2": {"Vzz_1e21_V_per_m2": -4.36, "asymmetry": 0.9, "Vzz_axis": "at 31° to its shortest bond (to Zn)", "isotope": "69Ga", "quadrupole_coupling_size_MHz": 18.0, "highest_NQR_line_MHz": 10.2}, "Ga3": {"Vzz_1e21_V_per_m2": -3.91, "asymmetry": 0.97, "isotope": "69Ga", "quadrupole_coupling_size_MHz": 16.2, "highest_NQR_line_MHz": 9.28}}}, "structure": {"cell": {"a": 12.753, "b": 3.334, "c": 11.841, "beta": 107.47}, "sites": [["Zn", "8f", 0.07, 0.119, 0.1077], ["Ga", "4e", 0, 0.6146, 0.25], ["Ga", "8f", 0.1401, 0.3617, 0.4667], ["Ga", "8f", 0.2158, 0.1435, 0.8232]], "relaxed_in": "r²SCAN", "starting_structure": "a calculated one from the Alexandria database"}, "ground_state": {"method": "r²SCAN", "program": "dft", "energy_above_hull_meV_per_atom": 95, "magnetic_order": "none"}, "notes_on_the_results": {"notes": ["At Ga1, a coarser mesh of k-points changes the gradient by 6%.", "At Ga2, a coarser mesh of k-points changes the gradient by 5%.", "At Ga3, a coarser mesh of k-points changes the gradient by 6%.", "By Löwdin's projections, Ga1's p orbital along the axis of Vzz holds 0.93 electrons, and the two across it 0.67 each on average; Ga2's p orbital along the axis of Vzz holds 0.86 electrons, and the two across it 0.68 each on average; Ga3's p orbital along the axis of Vzz holds 0.72 electrons, and the two across it 0.67 each on average. These counts move charge from anions to cations, so they compare only between sites with like neighbours, and to about 0.03 electron. In our tests such counts followed large changes of a gradient, but not always those of about 10%.", "At Zn, a coarser mesh of k-points may change the gradient by up to a quarter, or by 0.04 × 10²¹ V/m² where it is small.", "Where the asymmetry is near 1, Vzz's sign and axis say little.", "The remaining notes are on the crystal's structure and ground state.", "Started from a learned potential's guess instead, DFT relaxes the crystal into another form, with space group C2/c and 17.90 Å³ per atom, which is 33 meV per atom lower, and which the energy above the hull doesn't count.", "Another structure of this formula, one built by analogy with a form of Mg₂Ga₅, in space group I4/mmm, lies 14 meV per atom below the crystal."]}, "run_times": {"this_property": ["r²SCAN single point with electric field gradients, 2 runs (14 atoms): 17 s (400 k-points) and 38 s (900 k-points) on 16 vCPUs (AMD EPYC).", "r²SCAN single point (14 atoms, 400 k-points): 25 s on 16 vCPUs (AMD EPYC).", "Together these used 21 vCPU-minutes."]}}